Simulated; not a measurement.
{"material": "amorphous B₆₀Si₄₀ oxynitride with 15% N", "nominal_atomic_percent": {"B": 23.24, "N": 9.19, "O": 52.07, "Si": 15.5}, "how_its_cells_were_made": "The learned potential PET-MAD-S 1.6 cooled 6 melts of about 98 atoms (starting temperature 4000 to 4500 K) at 110 to 120 K/ps, with its pressure corrected to DFT's, to 45% of their starting temperature, and then to 300 K in a few ps. VASP, in r²SCAN+rVV10 without spin, then relaxed each glass's atoms and volume at 0 K. Springs kept the hot anions from pairing. So fast a quench leaves more disorder than a real glass has, and the composition may really crystallise or unmix.", "caution": "Some of these results are doubtful; see the notes after them.", "cell": "Number 1 of 6. One cell's values scatter about the glass's.", "atoms_in_the_cell": {"B": 23, "N": 9, "O": 51, "Si": 15}, "structure": {"method": "A learned potential's quench, last relaxed in r²SCAN+rVV10 by our DFT code.", "cubic_cell_side_angstrom": 10.774, "positions_angstrom": {"B": [[2.42, 2.42, 5.38], [3.26, 8.39, 4.05], [6.79, 0.26, 4.52], [2.26, 10.66, 1.48], [2.97, 10.66, 5.07], [3.94, 9.87, 10.67], [5.42, 1.77, 2.89], [10.46, 0.53, 7.33], [2.91, 3.65, 7.3], [0.9, 1.65, 4.66], [8.53, 4.27, 0.58], [2.23, 6.43, 10.52], [5.1, 10.12, 6.44], [6.21, 8.99, 8.45], [6.22, 3.87, 10.23], [0.49, 4.09, 7.82], [9.31, 0.91, 5.28], [8.78, 0.26, 3.15], [2.48, 4.78, 1.47], [10.02, 8.96, 10.08], [1.35, 2.12, 1.01], [7.83, 7.99, 10.26], [4.16, 3.93, 3.09]], "N": [[4.59, 7.91, 4.47], [5.35, 9.6, 7.63], [9.75, 9.88, 0.45], [7.31, 4.07, 0.32], [2.23, 1.08, 4.84], [1.28, 5.27, 2.18], [2.77, 7.38, 3.1], [8.17, 0.59, 4.46], [6.9, 8.37, 9.34]], "O": [[2.38, 8.68, 7.59], [0.33, 10.2, 6.86], [0.01, 7.84, 2.35], [5.64, 4.97, 9.63], [5.84, 0.75, 3.73], [1.14, 10.16, 2.08], [7.71, 4.9, 5.06], [5.52, 6.64, 2.2], [9.8, 4.46, 0.87], [2.34, 1.21, 1.23], [7.23, 0.43, 10.69], [3.34, 2.99, 6.17], [9.39, 1.04, 6.64], [5.72, 2.59, 9.95], [0.13, 1.07, 8.48], [9.49, 9.88, 3.13], [8.61, 6.08, 7.23], [4.07, 10.76, 5.87], [10.74, 7.69, 7.04], [4.7, 0.16, 10.28], [5.5, 1.6, 1.57], [4.25, 5.09, 3.82], [1.2, 2.99, 4.96], [0.65, 2.68, 2.05], [1.11, 2.49, 10.5], [10.3, 3.64, 8.69], [2.78, 5.26, 0.24], [3.34, 3.85, 2.0], [1.66, 3.39, 7.79], [9.74, 4.22, 3.43], [8.58, 1.0, 2.03], [3.71, 4.48, 7.96], [2.29, 6.7, 9.2], [9.38, 1.79, 10.44], [4.54, 6.95, 8.09], [3.76, 8.78, 9.88], [6.3, 9.94, 5.36], [3.29, 9.84, 1.12], [1.7, 7.35, 0.58], [2.6, 9.5, 4.43], [4.9, 2.87, 3.5], [6.9, 7.34, 5.73], [10.44, 1.14, 4.52], [9.2, 7.91, 9.88], [8.13, 6.18, 2.83], [0.31, 5.13, 6.98], [6.97, 8.47, 3.32], [9.87, 6.35, 4.95], [0.34, 9.14, 9.27], [7.55, 7.71, 0.81], [6.1, 5.16, 7.07]], "Si": [[10.61, 2.27, 9.52], [0.77, 8.89, 7.72], [7.3, 5.87, 6.31], [1.39, 7.01, 2.15], [10.76, 4.16, 2.19], [3.32, 7.86, 8.64], [8.86, 5.43, 4.05], [10.5, 9.41, 1.96], [6.19, 8.37, 4.74], [10.08, 6.32, 6.58], [4.32, 6.63, 3.32], [7.05, 7.24, 2.23], [5.8, 1.21, 0.03], [8.75, 0.53, 0.47], [4.99, 5.4, 8.23]]}}, "density": {"method": "The volume that VASP's r²SCAN+rVV10 gave after the learned potential's quench.", "known_error": "It was 4% from the measured density (root mean square) in 45 oxide glasses and dense films.", "g_per_cm3": 2.14}, "thermal_conductivity": {"method": "Calculated by the harmonic theory of Allen and Feldman, in r²SCAN+rVV10 without spin, by our plane-wave PAW DFT code. That relaxed the cell's atoms again at its volume, to 0.003 eV/Å, and found its force constants by perturbation theory, at 500 eV and Γ. They were interpolated to 4×4×4 wavevectors, with the long-ranged forces of the Born charges. A mode's diffusivity sums its couplings to the others by the heat flux, and we gave that sum's delta function a Gaussian's standard deviation of 1.9 meV, which is four spacings of the lower half of the modes. The modes have Bose–Einstein statistics, and the structure is frozen at every temperature. Anharmonicity, the long free paths of sound waves, any electrons' heat and a film's interfaces are left out.", "known_error": "It usually reads low, and it failed its check on films. For about 55 bulk oxide glasses at room temperature, it gave a median 0.8 of the measured value, and 0.65 to 1.1 for eight in ten. About a quarter of those were measured as diffusivities, which we multiplied by our own heat capacities. For 19 oxide and nitride films the median was 0.8 too, but that range was 0.5 to 1.6, and it predicted the changes between one laboratory's films no better than assuming none. In–Zn and In–Ga–Zn oxides read 0.45 to 0.75, and no oxide of Hf or Zr could be checked. Other temperatures are nearly unchecked, and the cold values can be much lower still, as Si₃N₄'s was at 100 K.", "at_300_k_w_per_m_k": 0.74, "along_x_y_and_z_at_300_k_w_per_m_k": [0.778, 0.699, 0.744], "by_temperature_w_per_m_k": {"100 K": 0.357, "150 K": 0.488, "200 K": 0.591, "250 K": 0.673, "300 K": 0.74, "400 K": 0.843, "500 K": 0.915, "600 K": 0.966}}, "dielectric_response": {"method": "Perturbation theory in r²SCAN+rVV10 by our DFT code, on a shifted 2×2×2 mesh, with the ions' part from the harmonic modes at Γ. One soft mode can dominate that part in a cell.", "known_error": "These weren't themselves checked against measurements. In 356 oxide cells both constants were a median 2% above those of a method in VASP, whose static constant erred by about 25% against measured oxides. That one was 1.6 to 1.8 times too high for five of nine films with much La or Zr, and only 0.4 to 0.6 of the four highest measured constants, those of Nb₂O₅, SrTa₂O₆, LaLuO₃ and a bismuth borate.", "electronic_dielectric_constant": 2.41, "static_dielectric_constant": 4.25, "mean_born_charges_e": {"B": 2.23, "N": -1.94, "O": -1.63, "Si": 3.29}}, "notes_on_the_results": {"caution": ["In this cell, as last relaxed in r²SCAN+rVV10 by our DFT code, boron has only two neighbours within 2 Å at 2 of 23 sites. The learned potential's fast quench often leaves such atoms, which a real glass needn't have. In r²SCAN+rVV10, cells with them typically have a harmonic mode at 1,800 to 2,100 cm⁻¹, which cells without them lack."]}, "run_times": ["r²SCAN+rVV10 relaxation, perturbation theory with a field and Allen–Feldman sums in our DFT code (98 atoms): 324 s on 16 vCPUs (AMD EPYC)."]}